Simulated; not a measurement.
{"material": "La₃Sn₇ on Si(001)", "family": "metallic compounds on silicon and germanium", "design": {"semiconductor": "Si", "face": "(001)", "contact": "La3Sn7"}, "name": "La₃Sn₇ on Si(001)", "semiconductor": "Si", "semiconductor_face": "(001)", "contact": "La3Sn7", "contact_structure": "relaxed from COD 1563210", "contact_space_group": "Cmmm", "spin": "none, so any magnetic order is left out", "terminating_element": null, "segregated_element": null, "method": "Periodic cells of alternating semiconductor and contact, each with two interfaces and its own orientation of the contact, which takes the strain. The learned potential PET-MAD chose each cell's endings and arrangement. Our DFT code then relaxed all but the semiconductor's middle in r²SCAN (PAW, 480 eV). A barrier joins r²SCAN's Fermi level to the bulk's HSE06 band edges through the electrostatic potential in that middle, with spin–orbit coupling in the valence edge. It and the interface energy are means of the cell's two interfaces. The interface energy is against the bulk semiconductor and the strained contact, whose strain energy is the learned potential's, at the chemical potentials given, which are in the middle of any range that is left free, and against the pure element for any added atoms. That with no reservoir has each cell at the potentials that favour it least, of those that the two crystals allow. A relaxation has settled once its forces are under 0.12 eV/Å and the next step promises under 0.03 eV, or once they are under 0.35 eV/Å and two steps have gained under 0.03 eV.", "check_against_measurements": {"summary": "This method failed its comparison with measurements on such contacts. Against published barriers of 12 compound contacts on Si and Ge, half of them sputtered nitrides and most with one reading, it was 0.30 eV off (root mean square). The difference between two contacts was 0.36 eV off, which is worse than the 0.26 eV of predicting none, and had the right sign in only 7 of 18 pairs that differ by 0.2 eV or more. Three of the nitrides, including the worst miss, had an amorphous layer at the interface, which the calculation lacks, but it fails without them too. SiGe and interface energies are unchecked. So these values are this method's, and aren't known to be a real contact's.", "properties": {}}, "notes": ["with one cell, the barrier is that of the arrangement found, and another search could give a different one", "every interface is clean and at 0 K; the search lets the outer 3 to 4 Å of each crystal mix, which for a reactive metal can take up most or all of the contact, as that may be only 11 Å thick", "the search is short and can miss the lowest arrangement, and the barriers have no image lowering or band bending", "the k-mesh is shifted to leave out the zone's centre, so states at a band's very edge aren't sampled; a negative barrier means that the Fermi level lies in the band, and its size is rough", "VASP supplied the band edges' small steps from the k-mesh to the true extrema, and the spin–orbit shift"], "electron_barrier_eV": 0.31, "hole_barrier_eV": 0.81, "hse06_band_gap_eV": 1.12, "interface_energy_J_per_m2": 0.62, "interface_energy_with_no_reservoir_J_per_m2": 1.28, "values_are": "means over the cells", "cells_without_a_result": 0, "barrier_standard_error_eV": 0.14, "barrier_standard_error_is": "from the 0.14 eV by which such a contact's cells usually scatter", "chemical_potentials_against_the_elements_eV": {"Si": 0.0, "La": -1.26, "Sn": -0.54}, "cells": [{"contact_face": "(010)", "contact_strains_percent": [6.2, 3.7], "area_angstrom2": 118.4, "formula": "La33Si128Sn59", "electron_barrier_eV": 0.31, "hole_barrier_eV": 0.81, "interface_energy_J_per_m2": 0.62, "rough_electron_barriers_at_the_semiconductors_upper_and_lower_faces_from_the_field_in_its_middle_eV": [0.22, 0.39], "k_mesh": [4, 4, 1], "largest_force_eV_per_angstrom": 0.043, "relaxation_settled": true, "thickest_mixed_layer_angstrom": 0.1, "contact_atoms": 92, "contact_atoms_over_3.6_angstrom_from_the_semiconductors": 73, "structure_from_the_learned_potential": {"lattice_angstrom": [[7.693, 7.693, 0.0], [-7.693, 7.693, 0.0], [0.633, -2.369, 45.256]], "species": ["La", "La", "La", "La", "La", "Sn", "Sn", "Sn", "Sn", "Sn", "Sn", "Sn", "Sn", "Sn", "La", "La", "La", "La", "La", "La", "Si", "Si", "Si", "Si", "Si", "Si", "Si", "Si", "Si", "Si", "Si", "Si", "Si", "Si", "Si", "Si", "Si", "Si", "Si", "Si", "Si", "Si", "Si", "Si", "Si", "Si", "Si", "Si", "Si", "Si", "Si", "Si", "Si", "Si", "Si", "Si", "Si", "Si", "Si", "Si", "Si", "Si", "Si", "Si", "Si", "Si", "Si", "Si", "Si", "Si", "Si", "Si", "Si", "Si", "Si", "Si", "Si", "Si", "Si", "Si", "Si", "Si", "Si", "Si", "Si", "Si", "Si", "Si", "Si", "Si", "Si", "Si", "Si", "Si", "Si", "Si", "Si", "Si", "Si", "Si", "Si", "Si", "Si", "Si", "Si", "Si", "Si", "Si", "Si", "Si", "Si", "Si", "Si", "Si", "Si", "Si", "Si", "Si", "Si", "Si", "Si", "Si", "Si", "Si", "Si", "Si", "Si", "Si", "Si", "Si", "Si", "Si", "Si", "Si", "Si", "Si", "Si", "Si", "Si", "Si", "La", "Si", "La", "Si", "Si", "Si", "Si", "Si", "Si", "Si", "La", "Sn", "La", "Sn", "La", "La", "Sn", "La", "Sn", "Sn", "Sn", "Sn", "Sn", "Sn", "Sn", "Sn", "Sn", "Sn", "Sn", "Sn", "La", "La", "La", "La", "La", "Sn", "Sn", "Sn", "Sn", "Sn", "Sn", "Sn", "Sn", "Sn", "Sn", "La", "La", "La", "La", "La", "Sn", "Sn", "Sn", "Sn", "Sn", "Sn", "Sn", "Sn", "Sn", "Sn", "La", "La", "La", "La", "La", "Sn", "Sn", "Sn", "Sn", "Sn", "Sn", "Sn", "Sn", "Sn", "Sn", "Sn", "Sn", "Sn", "Sn", "Sn"], "cartesian_positions_angstrom": [[3.699, 7.25, -15.537], [0.52, 13.376, -15.486], [-1.063, 8.979, -15.507], [2.12, 2.681, -15.403], [-2.387, 4.044, -15.384], [-4.048, 7.173, -15.044], [0.555, 5.903, -15.031], [2.114, 10.302, -15.074], [-0.828, 0.962, -14.932], [-2.521, 12.267, -14.076], [2.91, 12.546, -13.199], [1.53, 8.035, -13.075], [-3.315, 9.82, -12.764], [-0.358, 2.946, -12.755], [-1.613, 6.973, -12.398], [5.68, 7.357, -12.038], [-5.893, 7.787, -11.998], [2.212, 4.884, -12.084], [0.023, 11.025, -12.206], [-2.847, 3.768, -10.805], [0.015, 13.478, -10.375], [-0.056, 8.781, -10.191], [-0.145, 1.782, -10.344], [-3.748, 9.042, -10.142], [0.075, 6.311, -10.099], [-3.77, 6.573, -10.101], [3.803, 8.807, -10.138], [3.84, 6.376, -10.018], [1.875, 9.48, -8.943], [-5.774, 5.856, -8.97], [1.868, 1.878, -9.005], [-1.867, 5.927, -8.77], [-1.864, 9.531, -8.82], [-1.828, 13.537, -8.886], [5.756, 9.479, -8.788], [1.941, 5.846, -8.748], [1.936, 11.531, -7.648], [-1.956, 3.846, -7.542], [-1.919, 11.551, -7.578], [1.936, 3.802, -7.574], [-5.8, 7.711, -7.498], [-1.935, 7.742, -7.319], [1.926, 7.731, -7.366], [5.834, 7.643, -7.372], [0.043, 0.003, -6.07], [0.004, 3.84, -6.181], [3.811, 11.534, -6.169], [-3.903, 7.698, -6.093], [-3.835, 11.529, -6.17], [3.875, 7.696, -6.081], [0.008, 7.7, -6.048], [0.017, 11.542, -6.198], [0.0, 1.923, -4.76], [0.0, 5.77, -4.76], [-3.846, 5.77, -4.76], [-3.846, 9.616, -4.76], [3.846, 5.77, -4.76], [3.846, 9.616, -4.76], [0.0, 9.616, -4.76], [0.0, 13.462, -4.76], [-5.77, 5.77, -3.4], [1.923, 1.923, -3.4], [-1.923, 1.923, -3.4], [-1.923, 5.77, -3.4], [-1.923, 9.616, -3.4], [5.77, 5.77, -3.4], [1.923, 5.77, -3.4], [1.923, 9.616, -3.4], [-5.77, 7.693, -2.04], [1.923, 3.846, -2.04], [-1.923, 3.846, -2.04], [-1.923, 7.693, -2.04], [-1.923, 11.539, -2.04], [5.77, 7.693, -2.04], [1.923, 7.693, -2.04], [1.923, 11.539, -2.04], [3.846, 11.539, -0.68], [-3.846, 7.693, -0.68], [0.0, 0.0, -0.68], [0.0, 3.846, -0.68], [0.0, 7.693, -0.68], [0.0, 11.539, -0.68], [3.846, 3.846, -0.68], [3.846, 7.693, -0.68], [-3.846, 5.77, 0.68], [-3.846, 9.616, 0.68], [0.0, 1.923, 0.68], [0.0, 5.77, 0.68], [0.0, 9.616, 0.68], [0.0, 13.462, 0.68], [3.846, 5.77, 0.68], [3.846, 9.616, 0.68], [-1.923, 1.923, 2.04], [-1.923, 5.77, 2.04], [1.923, 13.462, 2.04], [-5.77, 9.616, 2.04], [1.923, 5.77, 2.04], [1.923, 9.616, 2.04], [-1.923, 9.616, 2.04], [5.77, 5.77, 2.04], [-1.923, 3.846, 3.4], [-1.923, 7.693, 3.4], [-5.77, 7.693, 3.4], [1.923, 3.846, 3.4], [1.923, 7.693, 3.4], [1.923, 11.539, 3.4], [-1.923, 11.539, 3.4], [5.77, 7.693, 3.4], [0.0, 0.0, 4.76], [0.0, 3.846, 4.76], [-3.846, 3.846, 4.76], [-3.846, 7.693, 4.76], [3.846, 3.846, 4.76], [3.846, 7.693, 4.76], [0.0, 7.693, 4.76], [0.0, 11.539, 4.76], [-0.017, 1.927, 6.19], [-0.024, 5.767, 6.064], [-3.83, 5.764, 6.063], [-3.832, 9.616, 6.185], [3.867, 5.772, 6.065], [3.861, 9.611, 6.192], [-0.012, 9.615, 6.185], [-0.026, 13.466, 6.064], [1.921, 5.768, 7.321], [1.918, 13.455, 7.325], [-1.922, 13.433, 7.418], [-1.932, 5.794, 7.411], [1.934, 9.605, 7.572], [1.911, 1.929, 7.569], [-1.922, 9.614, 7.611], [5.77, 9.612, 7.652], [1.842, 7.523, 8.846], [-5.766, 7.531, 8.828], [-1.928, 11.609, 8.888], [1.924, 11.688, 8.835], [-1.934, 7.615, 8.884], [1.996, 4.014, 8.849], [5.736, 7.484, 8.992], [-1.885, 4.047, 8.98], [0.138, 1.879, 10.163], [3.718, 6.75, 10.208], [3.722, 9.654, 10.169], [0.028, 14.394, 10.207], [-3.87, 7.231, 10.22], [0.015, 12.015, 10.208], [-0.04, 7.174, 10.251], [-3.858, 4.835, 10.202], [0.113, 4.784, 10.212], [3.871, 4.354, 10.267], [1.969, 13.403, 12.649], [-1.044, 11.757, 12.858], [-1.253, 4.193, 12.968], [-2.666, 7.278, 12.901], [-4.125, 10.33, 12.927], [5.186, 7.161, 12.904], [1.969, 5.668, 13.02], [0.406, 8.701, 12.976], [0.483, 1.177, 13.271], [3.463, 10.197, 13.302], [-4.868, 7.916, 15.133], [1.117, 11.143, 15.134], [-0.329, 6.43, 15.217], [4.269, 4.921, 15.184], [-0.28, 14.096, 15.178], [5.815, 9.506, 15.272], [1.205, 3.468, 15.231], [-3.489, 4.942, 15.212], [2.766, 7.868, 15.238], [-1.882, 9.498, 15.271], [1.963, 13.375, 17.438], [-4.199, 10.289, 17.426], [-1.122, 4.164, 17.456], [5.082, 7.159, 17.453], [0.461, 8.757, 17.43], [-1.106, 11.792, 18.061], [0.43, 1.05, 18.037], [3.524, 10.294, 18.024], [1.98, 5.67, 18.089], [-2.628, 7.244, 18.047], [-0.325, 14.139, 20.121], [1.194, 3.366, 20.114], [-3.425, 4.894, 20.114], [2.748, 7.972, 20.101], [-1.874, 9.521, 20.101], [1.2, 11.041, 20.686], [-4.946, 7.985, 20.677], [5.809, 9.514, 20.675], [4.291, 4.895, 20.706], [-0.35, 6.448, 20.694], [-1.088, 11.844, 22.913], [0.415, 1.035, 22.87], [3.536, 10.3, 22.888], [1.975, 5.708, 22.879], [-2.645, 7.2, 22.892], [1.99, 13.358, 22.893], [-4.218, 10.29, 22.923], [-1.095, 4.123, 22.921], [5.037, 7.225, 22.929], [0.466, 8.743, 22.929], [-4.981, 7.955, 25.214], [4.23, 4.909, 25.24], [-0.332, 6.414, 25.247], [5.83, 9.535, 25.26], [1.271, 11.077, 25.236], [-0.356, 14.118, 25.228], [1.208, 3.343, 25.246], [-3.39, 4.931, 25.254], [2.741, 7.99, 25.242], [-1.87, 9.529, 25.172], [1.939, 13.398, 27.612], [-4.135, 10.234, 27.543], [-1.116, 4.128, 27.623], [5.093, 7.21, 27.534], [0.404, 8.777, 27.483], [0.485, 1.082, 27.569], [1.919, 5.6, 27.627], [-2.681, 7.29, 27.529], [3.581, 10.326, 27.649], [-1.097, 11.781, 27.495]]}, "structure_relaxed_in_r2scan": {"lattice_angstrom": [[7.693, 7.693, 0.0], [-7.693, 7.693, 0.0], [0.607, -2.36, 45.504]], "species": ["La", "La", "La", "La", "La", "Sn", "Sn", "Sn", "Sn", "Sn", "Sn", "Sn", "Sn", "Sn", "La", "La", "La", "La", "La", "La", "Si", "Si", "Si", "Si", "Si", "Si", "Si", "Si", "Si", "Si", "Si", "Si", "Si", "Si", "Si", "Si", "Si", "Si", "Si", "Si", "Si", "Si", "Si", "Si", "Si", "Si", "Si", "Si", "Si", "Si", "Si", "Si", "Si", "Si", "Si", "Si", "Si", "Si", "Si", "Si", "Si", "Si", "Si", "Si", "Si", "Si", "Si", "Si", "Si", "Si", "Si", "Si", "Si", "Si", "Si", "Si", "Si", "Si", "Si", "Si", "Si", "Si", "Si", "Si", "Si", "Si", "Si", "Si", "Si", "Si", "Si", "Si", "Si", "Si", "Si", "Si", "Si", "Si", "Si", "Si", "Si", "Si", "Si", "Si", "Si", "Si", "Si", "Si", "Si", "Si", "Si", "Si", "Si", "Si", "Si", "Si", "Si", "Si", "Si", "Si", "Si", "Si", "Si", "Si", "Si", "Si", "Si", "Si", "Si", "Si", "Si", "Si", "Si", "Si", "Si", "Si", "Si", "Si", "Si", "Si", "La", "Si", "La", "Si", "Si", "Si", "Si", "Si", "Si", "Si", "La", "Sn", "La", "Sn", "La", "La", "Sn", "La", "Sn", "Sn", "Sn", "Sn", "Sn", "Sn", "Sn", "Sn", "Sn", "Sn", "Sn", "Sn", "La", "La", "La", "La", "La", "Sn", "Sn", "Sn", "Sn", "Sn", "Sn", "Sn", "Sn", "Sn", "Sn", "La", "La", "La", "La", "La", "Sn", "Sn", "Sn", "Sn", "Sn", "Sn", "Sn", "Sn", "Sn", "Sn", "La", "La", "La", "La", "La", "Sn", "Sn", "Sn", "Sn", "Sn", "Sn", "Sn", "Sn", "Sn", "Sn", "Sn", "Sn", "Sn", "Sn", "Sn"], "cartesian_positions_angstrom": [[3.721, 7.263, -15.614], [0.54, 13.38, -15.518], [-1.013, 8.97, -15.538], [2.115, 2.653, -15.432], [-2.343, 4.099, -15.445], [-4.048, 7.19, -15.154], [0.572, 5.895, -15.087], [2.152, 10.294, -15.121], [-0.822, 1.006, -14.911], [-2.496, 12.317, -14.071], [2.91, 12.535, -13.226], [1.586, 8.018, -13.145], [-3.291, 9.842, -12.797], [-0.288, 2.982, -12.764], [-1.574, 7.007, -12.494], [5.706, 7.379, -12.047], [-5.904, 7.787, -12.05], [2.258, 4.934, -12.156], [0.018, 10.987, -12.262], [-2.783, 3.825, -10.88], [0.034, 13.412, -10.396], [-0.093, 8.768, -10.18], [-0.135, 1.739, -10.354], [-3.787, 9.05, -10.104], [0.028, 6.302, -10.098], [-3.767, 6.585, -10.078], [3.804, 8.846, -10.13], [3.847, 6.407, -10.011], [1.849, 9.46, -8.932], [-5.78, 5.847, -8.963], [1.839, 1.88, -8.96], [-1.868, 5.915, -8.723], [-1.882, 9.52, -8.8], [-1.82, 13.522, -8.896], [5.745, 9.495, -8.795], [1.921, 5.856, -8.763], [1.938, 11.518, -7.65], [-1.942, 3.836, -7.509], [-1.922, 11.547, -7.575], [1.939, 3.822, -7.567], [-5.824, 7.697, -7.496], [-1.956, 7.742, -7.3], [1.915, 7.72, -7.363], [5.82, 7.635, -7.397], [0.021, 0.004, -6.069], [0.015, 3.844, -6.167], [3.813, 11.53, -6.164], [-3.926, 7.695, -6.085], [-3.834, 11.533, -6.166], [3.871, 7.693, -6.085], [-0.001, 7.696, -6.043], [0.016, 11.543, -6.199], [0.0, 1.923, -4.76], [0.0, 5.77, -4.76], [-3.846, 5.77, -4.76], [-3.846, 9.616, -4.76], [3.846, 5.77, -4.76], [3.846, 9.616, -4.76], [0.0, 9.616, -4.76], [0.0, 13.462, -4.76], [-5.77, 5.77, -3.4], [1.923, 1.923, -3.4], [-1.923, 1.923, -3.4], [-1.923, 5.77, -3.4], [-1.923, 9.616, -3.4], [5.77, 5.77, -3.4], [1.923, 5.77, -3.4], [1.923, 9.616, -3.4], [-5.77, 7.693, -2.04], [1.923, 3.846, -2.04], [-1.923, 3.846, -2.04], [-1.923, 7.693, -2.04], [-1.923, 11.539, -2.04], [5.77, 7.693, -2.04], [1.923, 7.693, -2.04], [1.923, 11.539, -2.04], [3.846, 11.539, -0.68], [-3.846, 7.693, -0.68], [0.0, 0.0, -0.68], [0.0, 3.846, -0.68], [0.0, 7.693, -0.68], [0.0, 11.539, -0.68], [3.846, 3.846, -0.68], [3.846, 7.693, -0.68], [-3.846, 5.77, 0.68], [-3.846, 9.616, 0.68], [0.0, 1.923, 0.68], [0.0, 5.77, 0.68], [0.0, 9.616, 0.68], [0.0, 13.462, 0.68], [3.846, 5.77, 0.68], [3.846, 9.616, 0.68], [-1.923, 1.923, 2.04], [-1.923, 5.77, 2.04], [1.923, 13.462, 2.04], [-5.77, 9.616, 2.04], [1.923, 5.77, 2.04], [1.923, 9.616, 2.04], [-1.923, 9.616, 2.04], [5.77, 5.77, 2.04], [-1.923, 3.846, 3.4], [-1.923, 7.693, 3.4], [-5.77, 7.693, 3.4], [1.923, 3.846, 3.4], [1.923, 7.693, 3.4], [1.923, 11.539, 3.4], [-1.923, 11.539, 3.4], [5.77, 7.693, 3.4], [0.0, 0.0, 4.76], [0.0, 3.846, 4.76], [-3.846, 3.846, 4.76], [-3.846, 7.693, 4.76], [3.846, 3.846, 4.76], [3.846, 7.693, 4.76], [0.0, 7.693, 4.76], [0.0, 11.539, 4.76], [-0.004, 1.93, 6.173], [-0.022, 5.767, 6.066], [-3.824, 5.763, 6.064], [-3.824, 9.619, 6.172], [3.869, 5.772, 6.067], [3.851, 9.612, 6.172], [-0.018, 9.615, 6.174], [-0.026, 13.466, 6.065], [1.924, 5.77, 7.324], [1.921, 13.457, 7.322], [-1.921, 13.454, 7.421], [-1.927, 5.782, 7.416], [1.923, 9.608, 7.548], [1.929, 1.942, 7.544], [-1.922, 9.614, 7.601], [5.769, 9.619, 7.6], [1.85, 7.534, 8.828], [-5.764, 7.552, 8.784], [-1.936, 11.614, 8.87], [1.939, 11.683, 8.81], [-1.923, 7.616, 8.873], [1.997, 4.015, 8.84], [5.731, 7.515, 8.987], [-1.873, 4.033, 8.982], [0.126, 1.874, 10.166], [3.709, 6.76, 10.179], [3.751, 9.666, 10.173], [0.044, 14.4, 10.159], [-3.883, 7.257, 10.175], [0.024, 12.022, 10.15], [-0.029, 7.177, 10.236], [-3.853, 4.852, 10.184], [0.129, 4.786, 10.195], [3.875, 4.366, 10.26], [1.982, 13.418, 12.586], [-1.052, 11.81, 12.786], [-1.304, 4.114, 12.875], [-2.661, 7.188, 12.878], [-4.065, 10.277, 12.849], [5.232, 7.231, 12.814], [1.975, 5.652, 12.936], [0.359, 8.716, 12.924], [0.511, 1.169, 13.26], [3.432, 10.194, 13.3], [-4.836, 7.887, 15.126], [1.075, 11.179, 15.102], [-0.324, 6.383, 15.151], [4.235, 4.95, 15.103], [-0.242, 14.196, 15.158], [5.805, 9.511, 15.286], [1.237, 3.502, 15.148], [-3.533, 4.847, 15.192], [2.729, 7.816, 15.168], [-1.894, 9.476, 15.231], [1.957, 13.372, 17.442], [-4.192, 10.304, 17.395], [-1.107, 4.165, 17.438], [5.064, 7.157, 17.433], [0.445, 8.743, 17.393], [-1.125, 11.781, 18.04], [0.422, 1.063, 18.036], [3.523, 10.282, 18.029], [1.974, 5.674, 18.06], [-2.625, 7.25, 18.017], [-0.326, 14.136, 20.111], [1.2, 3.361, 20.097], [-3.418, 4.895, 20.104], [2.742, 7.985, 20.09], [-1.868, 9.523, 20.074], [1.197, 11.05, 20.674], [-4.944, 7.982, 20.664], [5.819, 9.523, 20.666], [4.282, 4.901, 20.694], [-0.336, 6.449, 20.675], [-1.099, 11.867, 22.955], [0.4, 0.997, 22.916], [3.534, 10.302, 22.931], [1.965, 5.68, 22.926], [-2.631, 7.185, 22.936], [1.992, 13.355, 22.927], [-4.203, 10.284, 22.964], [-1.096, 4.144, 22.948], [5.046, 7.232, 22.968], [0.486, 8.727, 22.966], [-4.967, 7.959, 25.302], [4.231, 4.919, 25.337], [-0.318, 6.431, 25.338], [5.829, 9.574, 25.348], [1.252, 11.06, 25.33], [-0.349, 14.127, 25.303], [1.22, 3.338, 25.346], [-3.407, 4.936, 25.329], [2.75, 7.991, 25.31], [-1.877, 9.522, 25.282], [1.926, 13.392, 27.742], [-4.164, 10.235, 27.693], [-1.171, 4.191, 27.755], [5.168, 7.235, 27.674], [0.436, 8.753, 27.657], [0.462, 1.06, 27.704], [1.89, 5.552, 27.762], [-2.678, 7.287, 27.706], [3.572, 10.319, 27.793], [-1.119, 11.719, 27.67]]}}], "notes_on_the_results": {"notes": ["the search could add or remove atoms at the chemical potentials given, as if from a reservoir, and the interface energy includes what that gained; had the two crystals been their only source, with pure elements left over, the same cells would give 1.28 J/m², or less if those elements reacted in turn"]}, "run_times": ["structure search with the learned potential PET-MAD (220 atoms): 1,227 s on 16 vCPUs (Intel Xeon).", "r²SCAN relaxation in our DFT code (220 atoms): 224 s on 60 vCPUs (Intel Xeon).", "r²SCAN single point in our DFT code (220 atoms): 1,466 s on 60 vCPUs (Intel Xeon)."]}